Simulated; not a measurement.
{"formula": "Fe3O2F2", "space_group": "Pmma", "property": "effective masses", "method": {"name": "r²SCAN+U without spin–orbit coupling or phonons, as the bare bands' conductivity masses, averaged over each edge's carriers at 300 K", "program": "The DFT code and BoltzTraP2 26.3.1"}, "notes": ["A carrier's mass is the harmonic mean over directions.", "The distance to the next band is the least at one k-point, among the states within 0.1 eV of the edge.", "The masses are averaged over magnetic domains.", "A density-of-states mass is that of one band with both spins which would hold as many carriers.", "The moments are held in their order, which a real crystal may have lost at 300 K. Another order, even of nearly the same energy, can halve or double a heavy mass.", "Values are capped at 50 mₑ. A heavier mass is only rough, and the interpolation's noise can make it far too light.", "These masses can depend strongly on the U, and with the same U two codes differed by a quarter in one of our tests. Real carriers in such a crystal may hop as small polarons, which are left out.", "Coordinates of k are in the reciprocal axes of the conventional cell.", "The remaining notes are on the crystal's structure and ground state.", "In our tests on oxides, the gap in r²SCAN with a U missed measured ones by 0.5 eV on average, and was about as often too wide as too narrow.", "r²SCAN+U can choose the wrong magnetic order, or give one to a crystal that really has none."], "caution": "Some of these results are doubtful; see the notes after them.", "values": {"electron_mass_mₑ": 0.65, "electron_masses_by_direction_mₑ": {"along b": 0.49, "along c": 0.72, "along a": 0.83}, "electron_density_of_states_mass_mₑ": 0.42, "effective_density_of_conduction_states_at_300_K_per_cm3": 6.7e+18, "conduction_bottom_at": "Γ", "distance_to_the_next_conduction_band_of_its_spin_eV": 1.03, "distance_to_the_conduction_bottom_of_the_other_spin_eV": 0.26, "hole_mass_mₑ": 16, "hole_masses_by_direction_mₑ": {"along b": 9.5, "along a": 13, "along c": "over 50"}, "hole_density_of_states_mass_mₑ": 7.5, "effective_density_of_valence_states_at_300_K_per_cm3": 5.1e+20, "valence_top_at": "zone-boundary point k = (0.5, 0, 0)", "distance_to_the_next_valence_band_of_its_spin_eV": 0.02, "distance_to_the_valence_top_of_the_other_spin_eV": 0.28}, "structure": {"cell": {"a": 6.291, "b": 3.193, "c": 8.355}, "sites": [["Fe", "2a", 0, 0, 0], ["Fe", "2e", 0.25, 0, 0.3183], ["Fe", "2f", 0.25, 0.5, 0.7296], ["O", "4i", 0.0349, 0, 0.7683], ["F", "2f", 0.25, 0.5, 0.0172], ["F", "2f", 0.25, 0.5, 0.4783]], "relaxed_in": "r²SCAN+U (U = 2.5 eV on Fe)", "starting_structure": "a calculated one from the Materials Project"}, "ground_state": {"method": "r²SCAN+U", "program": "dft", "energy_above_hull_meV_per_atom": 57, "magnetic_order": "ferrimagnetic"}, "notes_on_the_results": {"notes": ["Holes, whose edge lies at the zone-boundary point k = (0.5, 0, 0): 9.50 mₑ along b, 13.3 along a and 79 along c, with a harmonic mean of 15.5. Their density-of-states mass, that of one band with both spins which would hold as many carriers as all their valleys do, is 7.45 mₑ. At the edge's own wavevector, the next band of its spin lies 0.15 eV lower. Among the states within 0.1 eV of the edge, that vertical distance falls to about 0.02 eV. The other spin's edge lies about 0.28 eV lower.", "The remaining notes are on the crystal's structure and ground state.", "Another structure of this formula, one from the Materials Project in space group P2_1/c, lies 12 meV per atom below the crystal.", "The lowest calculated mixture of competing phases rests on the fitted energy of Fe, with which that metal's compounds are usually off by 0.1 eV for each of its atoms, and seldom by over 0.3. Alloys and other metal-rich compounds of Fe are left out in r²SCAN+U, and one of them might lower the mixture.", "In its magnetic order, a distortion strains the crystal by up to 0.3% and shifts atoms by up to 0.02 Å, which is averaged out in the structure that is given."], "on_the_method": {"known_error": "We have no test on magnets or on bands as narrow as its holes', whose masses depend strongly on the functional and the U, and whose real carriers often hop as small polarons."}}, "run_times": {"this_property": ["r²SCAN+U single point with band energies, 6 runs (14 atoms, 240 k-points, spin-polarised): from 15 s (bands at 25 k-points) to 30 s (bands at 320 k-points) on 16 vCPUs (AMD EPYC), summing to 2.2 min.", "BoltzTraP2, band interpolation and Boltzmann transport (14 atoms, 6 bands, 516 irreducible k-points): 36 s on 4 vCPUs (Intel Xeon).", "Together these used 38 vCPU-minutes."]}}